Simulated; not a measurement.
{"formula": "TlRa2Cu2CmO7", "space_group": "Pmm2", "property": "effective masses", "method": {"name": "r²SCAN without spin–orbit coupling or phonons, as the bare bands' conductivity masses, averaged over each edge's carriers at 300 K", "program": "The DFT code and BoltzTraP2 26.3.1", "known_error": "Our tests don't cover masses that fail their checks, or that are from a gap under 0.1 eV."}, "notes": ["Carrier masses, by BoltzTraP2 on the DFT code's bands in r²SCAN without spin–orbit coupling, whose gap is 0.06 eV. They are averaged over the carriers in all of a band edge's valleys at 300 K, with one relaxation time. The figures in these notes are only a guide, and aren't given as values.", "Values are capped at 50 mₑ. A heavier mass is only rough, and the interpolation's noise can make it far too light.", "In reality an actinide's 5f bands are much changed by spin–orbit coupling and by correlation, which are left out, so the figures for any edge that is made of them are only a rough guide.", "The remaining notes are on the crystal's structure and ground state.", "Nearly all the compounds of Cm and Ra from which the hull is built are copies of like elements' compounds, so a missing competing phase is likelier than usual.", "r²SCAN binds monovalent Cu in oxides too weakly against divalent Cu and the metal, by about 0.1 eV for each Cu atom in our test against measurement. So it makes Cu₂O unstable against CuO and Cu, though the real one is stable.", "r²SCAN can choose the wrong magnetic order, or give one to a crystal that really has none."], "caution": "Some of these results are doubtful; see the notes after them.", "values": {"electron_mass_mₑ": null, "hole_mass_mₑ": null}, "structure": {"cell": {"a": 3.901, "b": 13.059, "c": 3.93}, "sites": [["Tl", "1a", 0, 0, 0], ["Ra", "2h", 0.5, 0.2053, 0.4353], ["Cu", "2g", 0, 0.3751, 0.9358], ["Cm", "1d", 0.5, 0.5, 0.4362], ["O", "1c", 0.5, 0, 0.3196], ["O", "2g", 0, 0.1596, 0.9198], ["O", "2g", 0, 0.385, 0.4358], ["O", "2h", 0.5, 0.3856, 0.9368]], "relaxed_in": "r²SCAN", "starting_structure": "a guess, made by putting other elements into another crystal's structure, with its cell estimated from like compounds, by learned potentials and a fit to DFT's volumes"}, "ground_state": {"method": "r²SCAN", "program": "dft", "energy_above_hull_meV_per_atom": 9, "magnetic_order": "antiferromagnetic"}, "notes_on_the_results": {"notes": ["Electrons: 0.65 mₑ along a, 0.69 along c and 3600 along b, with a harmonic mean of 1.00. Their density-of-states mass, with all bands and valleys, is 2.53 mₑ. Two bands of one spin meet at the edge, to within 5 meV.", "Holes: 2.80 mₑ along c, 2.82 along a and 1200 along b, with a harmonic mean of 4.21. Their density-of-states mass, with all bands and valleys, is 4.10 mₑ. At the edge's own wavevector, the next band of its spin lies 0.71 eV lower. Among the states within 0.1 eV of the edge, that vertical distance falls to about 0.15 eV.", "The magnetic cell is twice as large as the crystal's primitive cell. That folds the bands, so the next band can be the same one, brought from another wavevector.", "With a gap under 0.1 eV the masses are unsure, since a slight error in the levels could close it, or change a light mass greatly.", "The remaining notes are on the crystal's structure and ground state.", "Without a U, the gap in r²SCAN of a compound with moments on an open d shell can be several times too narrow."]}, "run_times": {"this_property": ["r²SCAN single point with band energies, 6 runs (26 atoms, 256 k-points, spin-polarised): from 4.5 min (bands at 2 k-points) to 19 min (bands at 320 k-points) on 16 vCPUs (Intel Xeon), summing to 72 min.", "BoltzTraP2, band interpolation and Boltzmann transport (26 atoms, 8 bands, 469 irreducible k-points): 4 s on 4 vCPUs (Intel Xeon).", "Together these used 19 vCPU-hours."]}}